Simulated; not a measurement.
{"formula": "In2HfI2Cl4", "space_group": "C2/m", "property": "Bader charges", "method": {"name": "r²SCAN+rVV10, with Bader's analysis of the density", "program": "our DFT code", "known_error": "In our tests on over 100 crystals, our DFT code's and VASP's mean charges of an element differed by 0.01 e in the median, and by about 0.3 e at most, in perchlorates, where our DFT code's match a calculation with all the electrons."}, "notes": ["A Bader charge is not an oxidation state: in a salt it's usually smaller, and in an alloy it also counts how the atoms share the space.", "Our own script averages the atoms' charges, and gives any maximum of the density on a bond between two like atoms of a non-metal or metalloid to those atoms.", "The values leave out spin–orbit coupling.", "The remaining notes are on the crystal's structure and ground state.", "The gap of a halide in r²SCAN+rVV10 is typically 25 to 35% too narrow, by our tests."], "caution": "The crystal's structure or ground state is in some doubt; see the notes after the results.", "values": {"mean_charges_e": {"In": 0.79, "Hf": 2.35, "I": -0.57, "Cl": -0.7}, "mean_basin_volumes_Å3": {"In": 31.5, "Hf": 12.2, "I": 46.3, "Cl": 29.9}}, "structure": {"cell": {"a": 12.189, "b": 7.011, "c": 6.952, "beta": 94.58}, "sites": [["In", "4i", 0.3227, 0, 0.7684], ["Hf", "2a", 0, 0, 0], ["I", "4i", 0.1424, 0, 0.3462], ["Cl", "8j", 0.1122, 0.2463, 0.8629]], "relaxed_in": "r²SCAN+rVV10", "starting_structure": "a calculated one from the Alexandria database"}, "ground_state": {"method": "r²SCAN+rVV10", "program": "our DFT code", "energy_above_hull_meV_per_atom": 49, "magnetic_order": "none"}, "notes_on_the_results": {"notes": ["The basins leave out 3% of the cell, where the density is under 0.001 electrons per bohr³.", "The remaining notes are on the crystal's structure and ground state.", "The crystal's relaxation moved far from the starting structure."]}, "run_times": {"this_property": ["Our DFT code, r²SCAN+rVV10 single point with Bader charges (9 atoms, 135 k-points): 48 s on 4 vCPUs (Intel Xeon)."]}}